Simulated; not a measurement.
{"formula": "Ba2YO3Br", "space_group": "P4/nmm", "property": "spin–orbit splittings at the band edges", "method": {"name": "r²SCAN with spin–orbit coupling", "program": "dft", "known_error": "In our tests on 11 semiconductors with no atom heavier than tellurium, r²SCAN's split-off energies were typically 5% under the measured ones (in Carrier and Wei, arXiv:cond-mat/0403409), while its gaps are usually too narrow, and its spin splittings have had only one test against measurement (Sakano et al., arXiv:1205.3005)."}, "notes": ["The bands, and so the gap, were made self-consistent with spin–orbit coupling, with no atom moved.", "The crystal has an inversion, which with time reversal keeps every level twofold, so no band's spins are split.", "The remaining notes are on the crystal's structure and ground state.", "The gap in r²SCAN is typically 20 to 30% too narrow, by our tests."], "values": {"r²SCAN_gap_without_the_coupling_eV": 3.94, "r²SCAN_gap_with_the_coupling_eV": 3.9, "valence_top_at": "Γ", "conduction_bottom_at": "Γ", "valence_spin_splitting_meV": 0, "valence_spin_splitting_coefficient_α_eV_Å": 0, "conduction_spin_splitting_meV": 0, "conduction_spin_splitting_coefficient_α_eV_Å": 0}, "structure": {"origin_choice": 2, "cell": {"a": 4.42, "c": 15.29}, "sites": [["Ba", "2c", 0.25, 0.25, 0.092], ["Ba", "2c", 0.25, 0.25, 0.3411], ["Y", "2c", 0.25, 0.25, 0.7888], ["O", "2c", 0.25, 0.25, 0.9289], ["O", "4f", 0.75, 0.25, 0.233], ["Br", "2c", 0.25, 0.25, 0.5769]], "relaxed_in": "r²SCAN", "starting_structure": "a guess, made by putting other elements into another crystal's structure, and relaxing or resizing it with learned potentials"}, "ground_state": {"method": "r²SCAN", "program": "dft", "energy_above_hull_meV_per_atom": 0, "magnetic_order": "none"}, "notes_on_the_results": {"notes": ["Without the coupling, neither edge is a threefold level that lies clear of the other bands, so no split-off energy is given."]}, "run_times": {"this_property": ["r²SCAN+SOC single point with band energies (14 atoms, 32 k-points, with a search for the band edges over many further k-points): 11 s on 16 vCPUs (Intel Xeon)."]}}